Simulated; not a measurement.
{"formula": "Bi2MgO6", "space_group": "P4_2/mnm", "property": "point defect", "of": {"defect": "F on O's site", "site": ["O", "8j", 0.3075, 0.3075, 0.3344]}, "method": {"name": "r²SCAN supercell at one k-point, searched from several starting structures in PBEsol, corrected for its size, and set against HSE06's band edges", "program": "VASP 6.6.1, with our DFT code for the band edges and the permittivity, and pydefect 0.10.1 for the correction", "known_error": "Twenty donors' levels were 0.15 eV from measured ones on average, but the seven deeper than 0.1 eV were 0.4 off and the worst 1.4; formation energies were 0.5 eV off for Schottky and Frenkel pairs, nearly all in halides, and a like calculation of neutral oxygen vacancies was 0.8 eV off."}, "notes": ["The values leave out spin–orbit coupling.", "The remaining notes are on the crystal's structure and ground state.", "The ground state's two gaps alone don't show whether spin–orbit coupling has inverted the bands."], "caution": "Some of these results are doubtful; see the notes after them.", "values": {"host_band_gap_eV": 1.04, "stable_charges": [1, 0], "further_charges_may_be_stable": true, "transition_levels": [{"charges": "+1/0", "above_valence_band_eV": null, "below_conduction_band_eV": null}], "formation_energy_with_fermi_level_at_valence_band_top_eV": {"+1": -0.84, "0": null}, "formation_energy_with_fermi_level_in_mid_gap_eV": -0.32, "growth_for_these_energies": {"chemical_potentials_from_elements_at_0_K_eV": {"F": -2.76, "O": 0.0}, "in_equilibrium_with": ["the phases into which the crystal would decompose, in its place", "solid BiO₂ from the Materials Project", "solid Bi₂Mg₄O₉ from Alexandria", "solid MgF₂ from the Materials Project"]}}, "structure": {"cell": {"a": 4.843, "c": 9.762}, "sites": [["Bi", "4e", 0, 0, 0.333], ["Mg", "2a", 0, 0, 0], ["O", "4f", 0.3035, 0.3035, 0], ["O", "8j", 0.3075, 0.3075, 0.3344]], "relaxed_in": "r²SCAN", "starting_structure": "a calculated one from the Materials Project"}, "ground_state": {"method": "r²SCAN", "program": "our DFT code", "energy_above_hull_meV_per_atom": 14, "magnetic_order": "none"}, "notes_on_the_results": {"notes": ["Charges from +1 to −1 were calculated, in a supercell of 72 atoms whose images lie 9.7 Å apart. There, at one mean-value k-point, away from Γ, VASP relaxed nine defect structures with PBEsol, and then, with r²SCAN, the best at each charge that the defect held. A relaxation stops, often at its first step in the second functional, once it is predicted to gain under 4 meV more in the first or 8 meV in the second, and that gain is counted. One that runs out of steps may have up to 50 meV left. The size correction (after Kumagai and Oba) uses a static permittivity of 12.0 to 16.0 by axis, from our DFT code's perturbation theory with r²SCAN. That functional gives this crystal a direct gap of only 0.10 eV, so the permittivity is a rough one, from a coarse k-mesh that avoids the points of high symmetry. Of two sites it is on the one that is lowest at a charge of +1, by 0.02 eV in PBEsol. Its other charges were started only there, and on another site its levels may differ.", "Aligned by the mean electrostatic potential, HSE06's valence-band top lies 0.90 eV below r²SCAN's, and its conduction-band bottom 0.11 eV above r²SCAN's, whose gap is 0.03 eV with the supercell's settings. Since its bands meet or nearly do, r²SCAN's edges needn't be the same states as HSE06's, so whatever rests on them is rough. Unless it is said below, a deep level stays put while those edges move, so its depth changes by that edge's shift.", "The level (+1/0) isn't settled: at a charge of 0, not every starting structure settled in the search for a distortion that traps its electron. It isn't known whether the defect can turn negative.", "At a charge of +1, it has 1 Mg at 2.09 Å and 2 Bi at 2.27 Å, where O had 1 Mg at 2.09 Å and 2 Bi at 2.10 Å.", "By these energies the crystal can't form from O₂ at 1000 K and 1 bar (−1.10 eV for O), so, of the growths that its competing phases allow, the one that needs the least of that gas is taken, whether or not it is the best. These energies put the crystal 11 meV per atom above its competing phases of other formulas, which is within the functional's error, so it is taken as level with them, which narrows the chemical potentials' range or fixes them.", "At a charge of −1 the extra electrons spread widely from each of the search's usual starting structures that settled in PBEsol, whose conduction band lies too low. So four distorted starting structures were relaxed again at a k-point where that band lies 0.83 eV higher. None gave a settled structure with those electrons localised in the gap. A DX centre isn't ruled out.", "These further numbers aren't settled. With a calculated band mass of 0.18 free-electron masses, a hydrogen-like model would bind the electron at a charge of 0 by roughly 0.012 eV.", "These numbers aren't settled, and are only for information. With the Fermi level at the valence-band top, the formation energy came out at 0.18 eV or less at a charge of 0. A bound isn't a run's energy, but that of the next charge with a weakly bound carrier added.", "With the Fermi level less than 0.84 eV above the valence-band top its energy is below zero, so it would form until it had pushed the Fermi level back.", "With so narrow a gap in r²SCAN the bands are far from parabolic, so the band mass is rough, and so is a shallow level's depth. Only the nearest neighbours are listed, so longer bonds may be left out.", "The remaining notes are on the crystal's structure and ground state.", "In r²SCAN, a gap as narrow as this crystal's is often half the real one, or less."]}, "run_times": {"this_property": ["Our DFT code, HSE06 single point (18 atoms, 64 k-points): 32 s on 16 vCPUs (AMD EPYC).", "Our DFT code, r²SCAN single point with band energies (18 atoms, 72 k-points, bands at 4 k-points): 19 s on 4 vCPUs (Intel Xeon).", "Our DFT code, r²SCAN DFPT permittivity and Born charges with their ground state (18 atoms, 75 k-points): 2.5 min on 16 vCPUs (AMD EPYC).", "Our DFT code, r²SCAN DFPT Γ-point phonons with their ground state (18 atoms, 75 k-points): 15 min on 16 vCPUs (AMD EPYC).", "pydefect, finite-size charge corrections, 8 runs: 2 to 3 s each on 4 vCPUs, summing to 20 s.", "Its runs, timed or not, include those on the perfect crystal, and any on an element, but not those behind its hull of competing phases."]}}